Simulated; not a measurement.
{"material": "amorphous Si₆₃La₂₄Ca₁₃ oxide", "family": "silicate glasses and oxynitrides", "design": {"base": "Si", "second": "Ca", "second_percent": 13, "third": "La", "third_percent": 24, "fourth": null, "fourth_percent": 0, "nitrogen": 0}, "nominal_atomic_percent": {"Ca": 4.73, "La": 8.73, "O": 63.64, "Si": 22.91}, "method": "One cell of this glass, which learned potentials quenched from the melt and DFT then relaxed. One cell's values scatter about the glass's. Springs kept the hot anions from pairing. So fast a quench leaves more disorder than a real glass has, and the composition may really crystallise or unmix. VASP then calculated the cells in r²SCAN+rVV10 at one k-point, without spin. A cell counts as relaxed if no force is over 0.15 eV/Å. A learned potential proposes how the ions follow a strain or a field, and directions in which it slides are pinned. That can leave one cell's modulus a fifth too high. The moduli are Voigt's averages, an upper bound. Neighbours are counted within 1.32 times the cation's usual distance to its three nearest anions, and their means are over the cations. The mean bond length averages each kind of bond's median. The formation energy is from the elements' crystals and molecules, whose runs had their own cutoff and k-meshes, with no correction. The electrons' responses are plain r²SCAN's. The spectrum is of independent electrons on a finer mesh, with the empty bands raised by HSE06's shift. Tauc's line is fitted where α is 30,000 to 200,000 per cm, and no gap is given where it ends well below the cells' lowest transitions. The index is at 633 nm, from ε∞ in a finite field, with that spectrum's dispersion.", "check_against_measurements": {"summary": "Against measurements on dense films and bulk glasses of oxides and oxynitrides, this method's mean error, and its root-mean-square error in a change, were: density 1% low and 5% (45 cases); Young's modulus 18% low and 21% (29 cases); index 1% high and 3% (34 cases); dielectric constant κ 3% low and 37% (76 cases); Tauc gap 13% low and 23% (31 cases, and 1 with no value). Over amorphous materials of all sorts, they were 1% high and 2% for 50 bond lengths, and 1% high and 13% for 53 coordination numbers. No formation energy or thermal conductivity was compared.", "properties": {"density": {"bar": "met", "least_change_taken_as_resolved": "12%"}, "Young's modulus": {"bar": "missed, with an error in a change of 21% (23% among films), against a bar of 11% and 64% for predicting no change", "least_change_taken_as_resolved": "26%"}, "refractive index": {"bar": "missed, with an error in a change of 4.1% among films, against a bar of 3.5% and 19% for predicting no change", "least_change_taken_as_resolved": "7%"}, "dielectric constant κ": {"bar": "missed, with an error in a change of 37% (45% among films), against a bar of 15% and 90% for predicting no change", "least_change_taken_as_resolved": "57%"}, "Tauc gap": {"bar": "missed, with an error in a change of 23%, against a bar of 9% and 39% for predicting no change", "least_change_taken_as_resolved": "26%"}, "mean bond length": {"bar": "missed, with an error in a change of 2.7% among films, against a bar of 2% and 22% for predicting no change", "least_change_taken_as_resolved": "4%"}, "mean coordination number": {"bar": "missed, with an error in a change of 13% (15% among films), against a bar of 10% and 69% for predicting no change", "least_change_taken_as_resolved": "17%"}}}, "atoms_in_the_cell": {"Ca": 4, "La": 10, "O": 65, "Si": 23}, "density_g_per_cm3": 3.626, "youngs_modulus_gpa": 72.597, "mean_coordination": 5.081, "mean_bond_length_angstrom": 2.053, "formation_energy_ev_per_atom": -3.242, "static_dielectric_constant": 9.134, "refractive_index": 1.682, "tauc_gap_ev": 6.489, "bulk_modulus_gpa": 56.98, "shear_modulus_gpa": 28.19, "electronic_dielectric_constant": 2.785, "hse06_gap_between_levels_at_gamma_ev": 5.458, "failures": [], "structure_from_the_learned_potential": {"cubic_cell_side_angstrom": 11.391, "positions_angstrom": {"Ca": [[0.38, 10.383, 7.436], [7.453, 7.911, 9.254], [10.935, 7.536, 4.86], [8.947, 11.168, 10.996]], "La": [[7.62, 2.893, 10.198], [2.577, 1.49, 6.031], [5.758, 5.918, 11.261], [10.614, 3.307, 1.243], [5.246, 4.779, 7.737], [5.637, 3.915, 3.984], [4.146, 10.144, 8.572], [0.902, 7.464, 1.256], [8.722, 6.298, 2.684], [11.011, 2.09, 9.115]], "O": [[5.356, 8.344, 10.134], [8.539, 1.097, 4.781], [3.149, 5.336, 4.643], [8.785, 6.145, 7.269], [0.215, 1.405, 1.84], [1.438, 11.229, 0.104], [10.417, 2.754, 3.674], [7.931, 10.046, 8.955], [9.168, 10.459, 1.691], [1.425, 7.287, 3.619], [0.999, 3.739, 5.238], [9.465, 3.954, 8.798], [3.416, 9.413, 1.435], [9.629, 2.014, 11.066], [10.629, 5.387, 4.019], [9.642, 3.495, 5.745], [8.758, 1.174, 8.739], [3.023, 3.863, 6.804], [0.393, 8.836, 10.927], [5.52, 8.148, 1.265], [6.8, 0.695, 11.236], [6.604, 5.418, 5.82], [0.061, 8.182, 6.993], [4.641, 10.478, 10.954], [7.465, 10.082, 4.993], [2.51, 0.308, 2.467], [5.089, 9.561, 6.137], [2.603, 10.314, 6.303], [4.294, 1.595, 0.126], [9.415, 6.501, 9.67], [10.025, 10.27, 4.306], [4.236, 0.881, 7.635], [10.322, 6.252, 0.825], [6.748, 0.348, 7.243], [8.508, 4.663, 0.23], [7.892, 7.174, 0.199], [5.385, 2.353, 5.812], [4.028, 5.852, 9.412], [11.01, 11.02, 9.577], [6.303, 6.044, 2.586], [5.152, 11.323, 1.945], [0.398, 10.151, 2.31], [4.309, 3.019, 2.454], [2.062, 7.363, 8.556], [5.993, 8.225, 4.016], [3.384, 4.075, 0.154], [3.173, 7.801, 11.06], [1.461, 6.133, 6.288], [3.887, 10.19, 3.958], [7.873, 3.453, 3.659], [5.886, 3.652, 0.427], [10.218, 8.187, 2.77], [3.348, 7.911, 5.28], [11.283, 5.727, 8.141], [6.952, 7.908, 6.582], [9.239, 10.87, 6.747], [0.869, 3.324, 10.765], [0.886, 1.201, 7.203], [6.71, 5.485, 9.29], [3.907, 6.972, 2.875], [8.604, 7.047, 4.835], [1.667, 5.842, 10.637], [2.014, 10.154, 9.169], [6.055, 2.698, 8.328], [1.198, 4.814, 1.528]], "Si": [[2.783, 6.722, 9.867], [8.825, 10.939, 5.168], [2.864, 6.884, 4.11], [0.832, 6.927, 7.586], [9.065, 6.13, 11.211], [2.156, 4.757, 5.824], [7.758, 6.511, 6.076], [4.447, 3.039, 0.855], [1.087, 0.13, 1.66], [9.703, 5.468, 8.433], [5.453, 7.411, 2.721], [1.792, 4.423, 0.099], [5.665, 1.585, 7.223], [0.851, 10.249, 10.332], [10.865, 3.983, 4.708], [4.46, 8.855, 0.123], [8.954, 2.618, 4.483], [10.201, 9.821, 2.67], [3.612, 9.501, 5.374], [5.339, 0.37, 0.364], [8.163, 11.298, 7.989], [6.429, 8.94, 5.411], [3.742, 10.658, 2.411]]}}, "structure_relaxed_by_dft": {"cubic_cell_side_angstrom": 11.4, "positions_angstrom": {"Ca": [[0.36, 10.385, 7.445], [7.484, 7.935, 9.272], [10.941, 7.558, 4.856], [8.949, 11.178, 11.013]], "La": [[7.629, 2.897, 10.212], [2.574, 1.492, 6.062], [5.762, 5.921, 11.266], [10.619, 3.311, 1.246], [5.264, 4.758, 7.755], [5.635, 3.905, 3.98], [4.132, 10.116, 8.582], [0.905, 7.467, 1.264], [8.722, 6.319, 2.683], [11.019, 2.074, 9.14]], "O": [[5.374, 8.35, 10.132], [8.564, 1.098, 4.789], [3.14, 5.337, 4.64], [8.786, 6.139, 7.278], [0.251, 1.434, 1.854], [1.439, 11.234, 0.111], [10.416, 2.765, 3.677], [7.945, 10.061, 8.969], [9.189, 10.506, 1.704], [1.423, 7.304, 3.625], [0.991, 3.75, 5.25], [9.482, 3.948, 8.813], [3.425, 9.418, 1.416], [9.641, 2.006, 11.088], [10.63, 5.398, 4.01], [9.641, 3.514, 5.749], [8.764, 1.18, 8.749], [3.02, 3.883, 6.828], [0.388, 8.843, 10.947], [5.528, 8.155, 1.264], [6.808, 0.712, 11.24], [6.601, 5.429, 5.83], [0.041, 8.191, 6.991], [4.665, 10.484, 10.952], [7.481, 10.088, 4.995], [2.533, 0.305, 2.469], [5.091, 9.573, 6.144], [2.587, 10.321, 6.289], [4.292, 1.594, 0.126], [9.421, 6.493, 9.679], [10.045, 10.281, 4.317], [4.254, 0.842, 7.639], [10.327, 6.258, 0.829], [6.774, 0.35, 7.223], [8.51, 4.664, 0.256], [7.89, 7.18, 0.182], [5.375, 2.358, 5.823], [4.037, 5.875, 9.398], [11.01, 11.025, 9.594], [6.304, 6.045, 2.585], [5.171, 11.32, 1.938], [0.409, 10.178, 2.327], [4.297, 3.023, 2.451], [2.052, 7.378, 8.558], [6.003, 8.229, 4.02], [3.381, 4.083, 0.145], [3.183, 7.813, 11.051], [1.459, 6.148, 6.287], [3.9, 10.168, 3.946], [7.871, 3.459, 3.663], [5.882, 3.661, 0.424], [10.229, 8.208, 2.758], [3.356, 7.91, 5.297], [11.29, 5.733, 8.139], [6.963, 7.919, 6.588], [9.254, 10.876, 6.759], [0.86, 3.333, 10.762], [0.864, 1.199, 7.222], [6.735, 5.432, 9.316], [3.906, 6.993, 2.879], [8.615, 7.053, 4.84], [1.671, 5.849, 10.635], [2.002, 10.154, 9.177], [6.05, 2.672, 8.348], [1.19, 4.822, 1.523]], "Si": [[2.784, 6.735, 9.863], [8.839, 10.946, 5.176], [2.864, 6.894, 4.115], [0.822, 6.94, 7.583], [9.07, 6.129, 11.221], [2.153, 4.766, 5.832], [7.764, 6.521, 6.083], [4.441, 3.046, 0.851], [1.106, 0.141, 1.67], [9.712, 5.465, 8.437], [5.456, 7.421, 2.721], [1.787, 4.432, 0.091], [5.672, 1.567, 7.222], [0.848, 10.255, 10.349], [10.866, 3.996, 4.71], [4.474, 8.861, 0.116], [8.956, 2.625, 4.493], [10.222, 9.846, 2.676], [3.615, 9.507, 5.374], [5.348, 0.371, 0.359], [8.175, 11.308, 7.993], [6.436, 8.954, 5.415], [3.757, 10.654, 2.407]]}}, "run_times": ["melt and quench on the learned potential PET-MAD-S 1.6 (with VASP's single points, to correct its pressure), 6 runs (96 to 102 atoms): 5,583 to 9,112 s each on 4 vCPUs (AMD EPYC).", "r²SCAN+rVV10 relaxation in VASP, 6 runs (96 to 102 atoms): 412 to 2,163 s each on 16 vCPUs (AMD EPYC, Intel Xeon).", "r²SCAN response to a field in VASP, 4 runs (96 to 102 atoms): 1,036 to 2,824 s each on 16 vCPUs (AMD EPYC, Intel Xeon).", "r²SCAN response to a field in VASP (again, by damped steps, as the Born charges had missed their sum rule) (99 atoms): 1,205 s on 16 vCPUs (Intel Xeon).", "r²SCAN+rVV10 force constants in VASP, 4 runs (96 to 102 atoms): 919 to 1,194 s each on 16 vCPUs (AMD EPYC, Intel Xeon).", "r²SCAN+rVV10 elastic constants in VASP, 6 runs (96 to 102 atoms): 614 to 2,864 s each on 16 vCPUs (AMD EPYC, Intel Xeon).", "HSE06 levels in VASP, 4 runs (96 to 102 atoms): 157 to 289 s each on 16 vCPUs (AMD EPYC, Intel Xeon).", "r²SCAN optical spectrum in VASP, 4 runs (96 to 102 atoms): 946 to 1,802 s each on 16 vCPUs (AMD EPYC)."]}